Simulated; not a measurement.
{"formula": "RhPd2Bi", "space_group": "P4/mmm", "property": "Bader charges", "method": {"name": "r²SCAN, with Bader's analysis of the density", "program": "our DFT code", "known_error": "In our tests on over 100 crystals, our DFT code's and VASP's mean charges of an element differed by 0.01 e in the median, and by about 0.3 e at most, in perchlorates, where our DFT code's match a calculation with all the electrons."}, "notes": ["A Bader charge is not an oxidation state: in a salt it's usually smaller, and in an alloy it also counts how the atoms share the space.", "Our own script averages the atoms' charges, and gives any maximum of the density on a bond between two like atoms of a non-metal or metalloid to those atoms.", "Electrons between the atoms, as in an electride, count as an atom's unless the density has a maximum there.", "The values leave out spin–orbit coupling."], "structure": {"cell": {"a": 4.002, "c": 4.183}, "sites": [["Rh", "1a", 0, 0, 0], ["Pd", "2e", 0, 0.5, 0.5], ["Bi", "1c", 0.5, 0.5, 0]], "relaxed_in": "r²SCAN", "starting_structure": "a calculated one from the Alexandria database"}, "values": {"mean_charges_e": {"Rh": -0.25, "Pd": -0.23, "Bi": 0.71}, "mean_basin_volumes_Å3": {"Rh": 16.6, "Pd": 16.2, "Bi": 18.1}}, "ground_state": {"method": "r²SCAN", "program": "our DFT code", "energy_above_hull_meV_per_atom": 68, "magnetic_order": "none"}, "run_times": {"this_property": ["Our DFT code, r²SCAN single point with Bader charges (4 atoms, 3,136 k-points): 19 s on 4 vCPUs (AMD EPYC)."]}}